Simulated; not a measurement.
{"material": "amorphous Ge₂₃Se₅₇Te₂₀", "family": "selector and phase-change alloys", "design": {"base": "Se", "second": "Ge", "second_percent": 23, "third": "Te", "third_percent": 20, "fourth": null, "fourth_percent": 0}, "nominal_atomic_percent": {"Ge": 23.0, "Se": 57.0, "Te": 20.0}, "method": "One cell of this glass, which learned potentials quenched from the melt and DFT then relaxed. One cell's values scatter about the glass's. The melts were cooled under a load, which was chosen to bring six trial glasses near their measured densities. So fast a quench leaves more disorder than a real glass has, and the composition may really crystallise or unmix. VASP then calculated the cells in r²SCAN+rVV10 at one k-point, without spin. A cell counts as relaxed if no force is over 0.15 eV/Å. A learned potential proposes how the ions follow a strain or a field, and directions in which it slides are pinned. That can leave one cell's modulus a fifth too high. The moduli are Voigt's averages, an upper bound. Neighbours are counted within 0.4 Å of the sum of their covalent radii but not across four-membered rings, and their means are over the atoms. The mean bond length averages each kind of bond's median. The formation energy is from the elements' crystals and molecules, whose runs had their own cutoff and k-meshes, with no correction. The electrons' responses are plain r²SCAN's. The spectrum is of independent electrons on a finer mesh, with the empty bands raised by HSE06's shift. Tauc's line is fitted where α is 100,000 to 400,000 per cm. The index is at 1550 nm, from that spectrum alone. The index leaves out the defects' absorption, below the Tauc gap or under 0.25 eV in r²SCAN. A nearly gapless cell's index can be a fifth from the others'.", "check_against_measurements": {"summary": "Against measurements on chalcogenide films and glasses, this method's mean error, and its root-mean-square error in a change, were: density 3% low and 4% (32 cases, and 1 with no value); Young's modulus 14% low and 20% (32 cases); index 7% high and 11% (18 cases); dielectric constant κ 4% high and 24% (8 cases, and 2 with no value); Tauc gap 22% low and 29% (27 cases). Over amorphous materials of all sorts, they were 1% high and 2% for 50 bond lengths, and 1% high and 13% for 53 coordination numbers. Between like materials the Tauc gap did no better than predicting no change. There were too few cases to judge dielectric constant κ. No formation energy or thermal conductivity was compared.", "properties": {"density": {"bar": "met", "least_change_taken_as_resolved": "10%"}, "Young's modulus": {"bar": "missed, with an error in a change of 20%, against a bar of 13% and 44% for predicting no change", "least_change_taken_as_resolved": "22%"}, "refractive index": {"bar": "missed, with an error in a change of 11%, against a bar of 3.5% and 22% for predicting no change", "least_change_taken_as_resolved": "13%"}, "mean bond length": {"bar": "missed, with an error in a change of 2.7% among films, against a bar of 2% and 22% for predicting no change", "least_change_taken_as_resolved": "4%"}, "mean coordination number": {"bar": "missed, with an error in a change of 13% (15% among films), against a bar of 10% and 69% for predicting no change", "least_change_taken_as_resolved": "17%"}}, "failed": {"Tauc gap, between like materials": "an error in a change of 29%, against a bar of 9% and 24% for predicting no change"}}, "atoms_in_the_cell": {"Ge": 23, "Se": 57, "Te": 20}, "density_g_per_cm3": 4.509, "youngs_modulus_gpa": 14.447, "mean_coordination": 2.46, "mean_bond_length_angstrom": 2.445, "formation_energy_ev_per_atom": -0.121, "static_dielectric_constant": 9.449, "refractive_index": 2.707, "tauc_gap_ev": 1.307, "bulk_modulus_gpa": 12.78, "shear_modulus_gpa": 5.508, "electronic_dielectric_constant": 7.135, "hse06_gap_between_levels_at_gamma_ev": 1.581, "failures": [], "structure_from_the_learned_potential": {"cubic_cell_side_angstrom": 14.718, "positions_angstrom": {"Ge": [[14.047, 8.018, 10.32], [12.06, 1.069, 2.678], [13.384, 1.304, 13.851], [10.285, 8.78, 5.309], [4.062, 3.851, 14.236], [0.555, 4.219, 14.379], [11.459, 10.866, 13.95], [14.537, 13.976, 8.506], [14.143, 1.752, 5.709], [0.01, 7.124, 1.858], [4.437, 12.935, 0.05], [6.605, 4.792, 1.821], [7.335, 1.103, 6.251], [5.407, 12.157, 11.468], [6.647, 12.919, 8.721], [12.803, 13.338, 11.566], [9.662, 2.184, 7.992], [5.993, 10.527, 2.317], [8.54, 2.16, 2.968], [2.136, 1.041, 0.255], [2.534, 7.854, 9.335], [12.248, 9.83, 2.59], [7.709, 11.627, 14.045]], "Se": [[13.453, 11.39, 12.763], [9.823, 0.192, 2.703], [5.979, 4.753, 13.118], [13.324, 11.908, 8.402], [6.615, 7.037, 9.258], [0.73, 9.336, 8.952], [12.442, 2.719, 4.353], [8.591, 11.953, 7.791], [13.786, 6.502, 3.938], [6.947, 13.873, 10.906], [2.414, 5.415, 13.554], [6.665, 13.735, 14.505], [8.058, 3.152, 0.862], [2.337, 7.174, 1.792], [1.211, 2.833, 1.517], [13.078, 10.43, 4.742], [9.691, 11.873, 12.729], [9.606, 0.411, 6.417], [10.526, 8.204, 2.986], [14.308, 3.05, 12.538], [1.912, 5.551, 9.558], [11.543, 8.495, 14.054], [0.326, 14.387, 14.308], [12.995, 0.842, 7.568], [13.574, 5.719, 0.337], [8.005, 8.554, 6.021], [3.718, 8.111, 7.278], [12.227, 2.507, 0.796], [9.508, 3.85, 4.31], [3.42, 12.891, 12.607], [3.606, 1.744, 13.246], [3.786, 8.461, 11.296], [5.659, 14.361, 7.094], [4.146, 10.713, 0.867], [0.632, 3.726, 6.364], [4.436, 3.775, 1.875], [8.188, 10.74, 1.454], [6.404, 10.3, 12.577], [11.317, 3.872, 7.739], [4.072, 2.931, 7.863], [0.12, 14.319, 10.845], [5.801, 8.234, 2.983], [3.375, 14.32, 1.686], [11.806, 8.727, 10.248], [9.794, 1.183, 10.138], [6.523, 1.4, 4.041], [7.469, 3.084, 7.67], [5.357, 6.409, 7.432], [10.946, 11.045, 5.539], [11.655, 7.376, 6.67], [11.576, 0.062, 12.986], [0.172, 7.856, 12.572], [4.875, 11.428, 9.291], [6.006, 12.142, 4.052], [14.174, 9.403, 1.317], [11.519, 12.797, 9.609], [11.386, 11.765, 1.463]], "Te": [[6.02, 7.104, 0.612], [7.479, 5.406, 4.216], [11.204, 6.344, 11.039], [2.308, 11.235, 6.027], [8.158, 9.38, 8.445], [2.943, 3.205, 5.563], [1.9, 9.693, 12.496], [13.507, 13.683, 3.116], [9.126, 3.317, 11.354], [6.395, 3.514, 10.853], [14.107, 5.627, 9.223], [4.985, 10.684, 5.875], [1.022, 7.169, 5.47], [2.222, 8.932, 3.786], [9.701, 5.865, 7.343], [9.076, 7.933, 14.337], [2.28, 14.129, 7.706], [0.927, 0.162, 4.336], [8.619, 6.772, 11.786], [2.502, 1.706, 9.387]]}}, "structure_relaxed_by_dft": {"cubic_cell_side_angstrom": 14.755, "positions_angstrom": {"Ge": [[14.133, 8.041, 10.322], [11.973, 1.263, 2.728], [13.354, 1.485, 14.005], [10.771, 8.993, 5.452], [4.026, 3.983, 14.12], [0.554, 4.412, 14.364], [11.59, 11.036, 13.99], [14.547, 14.106, 8.638], [13.983, 1.881, 5.773], [0.057, 7.196, 1.923], [4.474, 13.152, 14.691], [6.536, 4.829, 1.807], [7.231, 0.835, 6.108], [5.302, 12.217, 11.427], [6.553, 12.867, 8.654], [12.861, 13.557, 11.698], [9.405, 2.041, 8.007], [6.084, 10.678, 2.213], [8.403, 2.162, 2.976], [2.085, 1.23, 0.235], [2.685, 7.631, 9.282], [12.518, 10.14, 2.642], [7.777, 11.873, 13.997]], "Se": [[13.59, 11.598, 12.815], [9.779, 0.287, 2.625], [5.866, 4.877, 12.86], [13.489, 11.957, 8.69], [7.608, 6.33, 9.219], [0.884, 9.095, 8.749], [12.137, 2.805, 4.547], [8.69, 11.986, 8.012], [13.936, 5.985, 3.722], [6.749, 13.978, 10.779], [2.398, 5.608, 13.508], [6.677, 13.999, 14.281], [8.048, 3.249, 0.879], [2.438, 7.061, 1.853], [1.178, 3.054, 1.483], [13.268, 10.943, 4.768], [9.777, 11.914, 12.685], [9.534, 0.294, 6.364], [10.932, 8.447, 3.113], [14.283, 3.175, 12.605], [1.9, 5.4, 9.727], [11.812, 8.697, 14.158], [0.237, 14.591, 14.528], [12.93, 0.818, 7.62], [13.659, 5.984, 0.221], [8.416, 8.727, 5.95], [4.287, 7.432, 7.492], [12.222, 2.752, 0.885], [9.129, 3.899, 4.449], [3.344, 13.025, 12.574], [3.468, 1.877, 13.156], [3.888, 8.284, 11.264], [5.577, 14.025, 6.821], [4.21, 10.95, 0.804], [0.331, 3.864, 6.561], [4.389, 3.842, 1.734], [8.244, 11.225, 1.452], [6.441, 10.477, 12.603], [10.831, 3.932, 8.123], [4.0, 2.827, 6.915], [0.055, 14.667, 10.943], [6.067, 8.384, 2.912], [3.399, 14.519, 1.584], [11.913, 8.84, 10.173], [9.581, 0.973, 10.137], [6.419, 1.171, 3.893], [7.156, 2.691, 7.618], [5.439, 5.61, 8.557], [11.126, 11.346, 5.66], [12.171, 7.516, 6.707], [11.576, 0.216, 13.113], [0.259, 8.05, 12.548], [4.89, 11.272, 9.275], [6.006, 12.037, 4.154], [14.633, 9.561, 1.74], [11.619, 12.885, 9.749], [11.535, 11.971, 1.432]], "Te": [[6.295, 7.19, 0.595], [6.892, 5.127, 4.373], [11.001, 6.579, 11.108], [2.615, 9.827, 5.193], [8.342, 9.5, 8.394], [2.312, 3.637, 5.064], [2.085, 9.764, 12.278], [13.384, 13.942, 3.366], [8.892, 2.893, 11.607], [6.151, 3.13, 11.016], [14.129, 5.566, 9.487], [5.284, 10.215, 5.764], [14.58, 7.482, 5.682], [2.793, 7.164, 4.39], [9.339, 5.876, 7.371], [9.43, 7.98, 0.045], [2.269, 13.932, 7.939], [0.83, 0.582, 4.215], [8.679, 7.431, 12.15], [2.722, 1.778, 8.768]]}}, "run_times": ["melt and quench on a learned NEP in LAMMPS, and an anneal on PET-MAD-S 1.6, 6 runs (100 atoms): 1,378 to 1,406 s each on 4 vCPUs (AMD EPYC).", "r²SCAN+rVV10 relaxation in VASP, 6 runs (100 atoms): 576 to 2,494 s each on 16 vCPUs (AMD EPYC, Intel Xeon).", "r²SCAN response to a field in VASP, 4 runs (100 atoms): 2,333 to 4,061 s each on 16 vCPUs (AMD EPYC).", "r²SCAN+rVV10 force constants in VASP, 4 runs (100 atoms): 737 to 1,344 s each on 16 vCPUs (AMD EPYC).", "r²SCAN+rVV10 elastic constants in VASP, 6 runs (100 atoms): 872 to 1,889 s each on 16 vCPUs (AMD EPYC, Intel Xeon).", "HSE06 levels in VASP, 4 runs (100 atoms): 250 to 346 s each on 16 vCPUs (AMD EPYC).", "r²SCAN optical spectrum in VASP, 4 runs (100 atoms): 527 to 1,069 s each on 16 vCPUs (AMD EPYC)."]}